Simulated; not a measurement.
{"formula": "FrK3S2", "space_group": "Pmc2_1", "property": "relaxed structure and formation energy", "method": {"name": "r²SCAN+rVV10", "program": "dft", "known_error": "On compounds with a large volume per atom in our tests, it missed measured formation enthalpies by 0.06 eV per atom and volumes by 1.7% on average."}, "notes": ["A learned potential took the relaxation's first steps, and DFT finished it. No distortion of lower symmetry was looked for, except any that an order of spins or orbitals brings, so the crystal may be unstable against one.", "The values with spin–orbit coupling rest on a further run, with no atom moved. All the others leave it out.", "The hull is built from a list of measured and predicted phases of these elements, in the same method. Most of those were relaxed by a learned potential and then loosely by DFT, which in a few left the potential's cell as it was.", "A label such as K1 counts that element's sites, in the structure's order.", "Our list of phases has no other structure of this formula, so none was compared.", "Nearly all the compounds of Fr from which the hull is built are copies of like elements' compounds, so a missing competing phase is likelier than usual.", "Francium has no stable isotope, so this crystal is radioactive.", "The gap in r²SCAN+rVV10 is typically 20 to 30% too narrow, by our tests."], "structure": {"cell": {"a": 5.043, "b": 9.419, "c": 8.272}, "sites": [["Fr", "2a", 0, 0.0702, 0], ["K", "2a", 0, 0.3293, 0.3762], ["K", "2b", 0.5, 0.1776, 0.6724], ["K", "2b", 0.5, 0.4322, 0.0489], ["S", "2a", 0, 0.366, 0.7526], ["S", "2b", 0.5, 0.1547, 0.2879]], "relaxed_in": "r²SCAN+rVV10", "before_relaxation": {"source": "a guess, made by putting other elements into another crystal's structure, with its cell estimated from like compounds, by learned potentials and a fit to DFT's volumes", "space_group": "Pmc2_1", "cell": {"a": 5.04, "b": 9.565, "c": 8.353}, "sites": [["Fr", "2a", 0, 0.0704, 0], ["K", "2a", 0, 0.329, 0.3771], ["K", "2b", 0.5, 0.1769, 0.6709], ["K", "2b", 0.5, 0.4274, 0.0511], ["S", "2a", 0, 0.3651, 0.7555], ["S", "2b", 0.5, 0.152, 0.2864]]}}, "values": {"formation_energy_eV_per_atom": -1.245, "energy_above_hull_meV_per_atom": 20, "band_gap_eV": 2.59, "gap_is_direct": false, "least_direct_gap_eV": 2.66, "density_g_per_cm3": 3.42, "volume_Å3_per_atom": 32.74, "magnetic_order": "none", "formation_energy_with_spin_orbit_eV_per_atom": -1.248, "band_gap_with_spin_orbit_eV": 2.56, "least_direct_gap_with_spin_orbit_eV": 2.64, "dimensions_of_bonding": 3, "is_polar": true, "nearest_neighbours_Å": {"K–S": 3.05, "Fr–S": 3.46}, "neighbours": {"Fr": "5 S (1 at 3.46, 2 at 3.56 and 2 at 3.73 Å) and 2 K at 3.72 Å", "K1": "4 S (1 at 3.05, 2 at 3.10 and 1 at 3.13 Å) [KS₄ tetrahedron, angles 103 to 115°]", "K2": "4 S (2 at 3.15, 1 at 3.19 and 1 at 3.27 Å) [KS₄ tetrahedron, angles 103 to 118°]", "K3": "5 S (1 at 3.28, 2 at 3.57 and 2 at 3.58 Å) [KS₅ square pyramid]", "S1": "8 K (4 at 3.05 to 3.15 and 4 at 3.57 to 3.58 Å) and 1 Fr at 3.46 Å", "S2": "5 K at 3.10 to 3.28 Å and 4 Fr (2 at 3.56 and 2 at 3.73 Å)"}, "shortest_distances_of_other_pairs_Å": {"K–K": 3.67}, "lowest_mixture_of_other_formulas": [{"formula": "K2S", "space_group": "Fm-3m", "share_of_atoms": 0.5, "formation_energy_eV_per_atom": -1.27, "structure_is_from": "the Materials Project"}, {"formula": "FrKS", "space_group": "Pnma", "share_of_atoms": 0.5, "formation_energy_eV_per_atom": -1.26, "structure_is_by_analogy": true}], "energy_above_that_mixture_meV_per_atom": 20}, "notes_on_the_results": {"notes": ["The formation energy is relative to bcc Fr (a calculated form, as the solid has never been made), bcc K and orthorhombic S₈.", "The relaxed crystal is itself among the listed phases, one built by analogy with a form of CsK₃S₂.", "No moments survive from a start with parallel spins.", "The band gap is indirect, from the zone-boundary point k = (0.5, 0, 0) to Γ. The least direct gap lies at Γ. Here k is in the reciprocal axes of the conventional cell."]}, "run_times": {"relaxation_and_ground_state": ["The learned potential PET-MAD, first guess at the structure, which DFT may not use (12 atoms): 19 s on 4 vCPUs (AMD EPYC).", "r²SCAN+rVV10 single point, 3 runs (12 atoms): from 30 s (16 k-points) to 84 s (24 k-points, spin-polarised) on 4 vCPUs (Intel Xeon), summing to 2.9 min.", "r²SCAN+rVV10 relaxation (12 atoms, 24 k-points, 7 steps): 2.9 min on 4 vCPUs (Intel Xeon).", "r²SCAN+rVV10 single point with band energies (12 atoms, 24 k-points, bands at 54 k-points): 29 s on 16 vCPUs (Intel Xeon).", "r²SCAN+rVV10 single point with band energies (12 atoms, 24 k-points, bands at 8 k-points): 35 s on 4 vCPUs (Intel Xeon).", "r²SCAN+rVV10+SOC single point with band energies (12 atoms, 16 k-points, bands at 13 k-points): 54 s on 16 vCPUs (Intel Xeon).", "Together these used 49 vCPU-minutes."]}}